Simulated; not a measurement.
{"formula": "C4H5LiO6", "space_group": "P2_1", "property": "spin–orbit splittings at the band edges", "method": {"name": "r²SCAN with spin–orbit coupling", "program": "dft", "known_error": "In our tests on 11 semiconductors with no atom heavier than tellurium, r²SCAN's split-off energies were typically 5% under the measured ones (in Carrier and Wei, arXiv:cond-mat/0403409), while its gaps are usually too narrow, and its spin splittings have had only one test against measurement (Sakano et al., arXiv:1205.3005)."}, "notes": ["The bands, and so the gap, were made self-consistent with spin–orbit coupling, with no atom moved.", "Coordinates of k are in the reciprocal axes of the conventional cell.", "The remaining notes are on the crystal's structure and ground state.", "The gap in r²SCAN+rVV10 is typically 20 to 30% too narrow, by our tests."], "structure": {"cell": {"a": 5.027, "b": 8.22, "c": 7.407, "beta": 107.7}, "sites": [["Li", "2a", 0.0507, 0, 0.1601], ["H", "2a", 0.0974, 0.2969, 0.1384], ["H", "2a", 0.1414, 0.1765, 0.8701], ["H", "2a", 0.339, 0.7375, 0.6961], ["H", "2a", 0.3904, 0.3762, 0.6383], ["H", "2a", 0.4231, 0.031, 0.7412], ["C", "2a", 0.0151, 0.3651, 0.4764], ["C", "2a", 0.1737, 0.8143, 0.7177], ["C", "2a", 0.3021, 0.9704, 0.8224], ["C", "2a", 0.4992, 0.9221, 0.0161], ["O", "2a", 0.037, 0.7264, 0.8263], ["O", "2a", 0.0756, 0.065, 0.8373], ["O", "2a", 0.0852, 0.9346, 0.414], ["O", "2a", 0.2705, 0.3585, 0.9807], ["O", "2a", 0.2801, 0.3319, 0.5095], ["O", "2a", 0.4227, 0.9458, 0.1601]], "relaxed_in": "r²SCAN+rVV10", "starting_structure": "a measured one from the Crystallography Open Database"}, "values": {"r²SCAN_gap_without_the_coupling_eV": 5.02, "r²SCAN_gap_with_the_coupling_eV": 5.02, "valence_top_at": "zone-boundary point k = (0, 0, 0.5)", "conduction_bottom_at": "zone-boundary point k = (0, 0.5, 0)", "valence_spin_splitting_meV": 0, "valence_spin_splitting_coefficient_α_eV_Å": "under 0.05", "conduction_spin_splitting_meV": 0}, "ground_state": {"method": "r²SCAN+rVV10", "program": "dft", "energy_above_hull_meV_per_atom": 132, "magnetic_order": "none"}, "notes_on_the_results": {"notes": ["Without the coupling, neither edge is a threefold level that lies clear of the other bands, so no split-off energy is given.", "Spins at the valence edge: the band's two branches lie within 1 meV of each other. Near the zone-boundary point k = (0, 0, 0.5) they have no splitting that is linear in k, or one with a coefficient under 0.05 eV Å.", "Spins at the conduction edge: the band's two branches lie within 1 meV of each other. At the zone-boundary point k = (0, 0.5, 0) the level is fourfold, or nearly, so no one linear coefficient describes it."]}, "run_times": {"this_property": ["r²SCAN single point (32 atoms, 36 k-points): 16 s on 4 vCPUs (AMD EPYC).", "r²SCAN single point (32 atoms, 144 k-points): 15 s on 16 vCPUs (AMD EPYC).", "r²SCAN single point with band energies, 2 runs (32 atoms, 36 k-points): 9 s (bands at 24 k-points) and 17 s (bands at 88 k-points) on 16 vCPUs (AMD EPYC).", "r²SCAN+SOC single point with band energies (32 atoms, 36 k-points, with a search for the band edges over many further k-points): 59 s on 16 vCPUs (AMD EPYC).", "Together these used 28 vCPU-minutes."]}}